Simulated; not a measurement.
{"formula": "FeB2O4", "space_group": "P-1", "property": "Bader charges", "method": {"name": "r²SCAN+U (U = 2.5 eV on Fe), with Bader's analysis of the density", "program": "our DFT code", "known_error": "In our tests on over 100 crystals, our DFT code's and VASP's mean charges of an element differed by 0.01 e in the median, and by about 0.3 e at most, in perchlorates, where our DFT code's match a calculation with all the electrons."}, "notes": ["A Bader charge is not an oxidation state: in a salt it's usually smaller, and in an alloy it also counts how the atoms share the space.", "Our own script averages the atoms' charges, and gives any maximum of the density on a bond between two like atoms of a non-metal or metalloid to those atoms.", "The remaining notes are on the crystal's structure and ground state.", "In our tests on oxides, the gap in r²SCAN with a U missed measured ones by 0.5 eV on average, and was about as often too wide as too narrow.", "r²SCAN+U can choose the wrong magnetic order, or give one to a crystal that really has none."], "values": {"mean_charges_e": {"Fe": 1.51, "B": 2.43, "O": -1.59}, "mean_basin_volumes_Å3": {"Fe": 9.4, "B": 1.2, "O": 11.2}}, "structure": {"cell": {"a": 4.434, "b": 5.5, "c": 5.657, "alpha": 120.13, "beta": 89.89, "gamma": 105.55}, "sites": [["Fe", "2i", 0.255, 0.5054, 0.1626], ["B", "2i", 0.121, 0.1231, 0.4184], ["B", "2i", 0.3775, 0.8759, 0.797], ["O", "2i", 0.0215, 0.2059, 0.6975], ["O", "2i", 0.0374, 0.7812, 0.728], ["O", "2i", 0.462, 0.2177, 0.4403], ["O", "2i", 0.4789, 0.7933, -0.0043]], "relaxed_in": "r²SCAN+U (U = 2.5 eV on Fe)", "starting_structure": "a calculated one from the Materials Project"}, "ground_state": {"method": "r²SCAN+U", "program": "our DFT code", "energy_above_hull_meV_per_atom": 17, "magnetic_order": "antiferromagnetic"}, "run_times": {"this_property": ["Our DFT code, r²SCAN+U single point with Bader charges (28 atoms, 192 k-points, spin-polarised): 82 s on 16 vCPUs (AMD EPYC)."]}}